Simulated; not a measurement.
{"material": "amorphous SiO₂/largely crystalline HfO₂ with an oxide layer of 50% In and 50% Li, at 3.6×10¹⁴ cations/cm²", "family": "thinner and thicker dipole layers between amorphous silica and largely crystalline hafnia", "design": {"dopant": "Li", "codopant": "In", "share": 50, "cations": 4}, "added_cations_1e14_per_cm2": {"In": 1.81, "Li": 1.81}, "method": "Learned potentials made this structure. NEP89 quenched the two films, and PET-MAD relaxed them, and then, with every mass set to 25 u, melted the middle of the stack at 5000 K, held it at 3200 K for 4.5 ps, cooled it to 1400 K in 9 ps and then to 100 K, and relaxed it. r²SCAN at 500 eV (PAW, Γ point, dipole correction) then relaxed it for up to 12 steps, towards 0.12 eV/Å. Atoms tagged 0 stayed where the potentials put them, and those tagged 2 moved as one body. The undoped stacks' and crystalline oxides' values were calculated beforehand in the DFT code, with the same PAW files. A threshold shift is the vacuum step of a blank, which is the same stack with a layer of HfO₂, less this stack's. The blank's layer has as many cations as this one. What HSE06 adds to the blank is taken from a blank with eight. No cell was tested for whether bonds still join the silica to the hafnia.", "check_against_measurements": "At this dose the method failed its check. With La, Al and Y, mean shifts from the blank were 0.165 V off, where predicting no shift gives 0.166, though the three came out in the measured order. From the stack with no layer, which wasn't the check's zero, they were 0.05 V off. The measured values were interpolated or scaled from other doses, and the other elements and quantities are unchecked at this one. No measured shift was compared for In. No measured shift was compared for Li.", "limits": "There is no silicon channel, gate metal or fixed charge, and the layer was put at the interface by hand. The potentials have no explicit long-range electrostatics. PET-MAD's energies favour large dipoles more than r²SCAN's do, so it probably exaggerates differences between layers. The slab's free faces can set its gap. The melt's height is fixed by an assumed volume for each oxide, which the added thickness mostly repeats.", "note": "This is one small glass. Its step scatters from glass to glass by 0.6 to 1.2 V, depending on the layer, so only the mean of many is a prediction. A state's shares are as the DFT code divides it among the atoms, and another division would give other shares.", "zero_of_the_shifts": "The blank only adds HfO₂ to HfO₂, which should shift nothing, yet its vacuum step lies 0.21 ± 0.05 V from that of the stack with no layer, for an unknown cause. So the zero of these shifts is unsure by about that much, and those from the blank were mostly more negative than the measured ones.", "threshold_shift_of_all_cells_V": {"mean": -0.477, "standard_error": 0.083, "cells": 128, "mean_from_the_stack_with_no_layer": -0.264}, "r2SCAN": {"vacuum_step_hafnia_less_silica_eV": -0.755, "slab_gap_eV": 3.808, "highest_filled_state_shares": {"O": 0.93, "Si": 0.05, "Hf": 0.0, "In": 0.0, "Li": 0.02}, "lowest_empty_state_shares": {"O": 0.53, "Si": 0.04, "Hf": 0.11, "In": 0.3, "Li": 0.01}, "threshold_shift_V": -0.495, "largest_force_left_eV_per_angstrom": 0.738, "dopants": {"In": {"effective_coordination_number": 4.08, "oxygen_bond_angstrom": 2.055, "share_of_its_oxygens_on_Si": 0.38, "share_of_its_oxygens_on_Hf": 0.62}, "Li": {"effective_coordination_number": 2.73, "oxygen_bond_angstrom": 1.868, "share_of_its_oxygens_on_Si": 0.4, "share_of_its_oxygens_on_Hf": 0.8}}, "Si_O_Si_bridges": 45, "oxygens_on_one_Si": 6, "O_O_bonds": 0}, "structure_from_the_learned_potentials": {"cell_angstrom": [10.5, 10.5, 27.0], "elements": "O O Si O O O O O O Si Si Si Si O O Si O Si O O O Si Si O O Si O O Si O O O O Si O Si Si O O Si O O O O O O O O Si O O O Si O O O O Si Si Si Si O Si Si O O O O O Si O O Hf O O Hf O Hf Hf O O O Hf Hf O O Hf O Hf O Hf O O O Hf O Hf O O O O O Hf O O O O O O O O O O O O O O O O Hf O O Hf Hf O O O Hf O O Hf Hf O O O Hf O O Hf Hf O Hf Hf Hf In Li Li In O O O O", "tags": "11001001010010001110111011101010100111100110100101100101011000010011101021212121212121112222221211111221222211121111211111121122221122221221212211111111", "positions_angstrom": [[0.643, 3.814, 12.644], [4.491, 8.369, 9.837], [0.344, 5.976, 6.105], [9.718, 9.804, 5.294], [4.748, 2.249, 10.265], [4.152, 6.838, 7.792], [7.251, 0.693, 5.178], [9.3, 4.669, 11.221], [0.529, 8.757, 7.412], [7.111, 10.149, 11.301], [0.458, 9.596, 8.785], [3.5, 6.407, 6.365], [5.475, 5.408, 11.886], [6.832, 5.11, 6.655], [0.654, 3.058, 7.837], [5.507, 4.121, 6.524], [6.959, 10.315, 9.688], [9.828, 8.82, 11.252], [8.003, 5.666, 9.047], [6.113, 8.684, 7.798], [3.013, 1.486, 8.396], [5.474, 3.563, 9.636], [7.913, 4.889, 10.467], [4.323, 5.068, 5.908], [0.667, 9.793, 11.965], [2.127, 9.646, 11.176], [5.377, 4.399, 13.184], [5.189, 3.599, 8.032], [1.449, 1.963, 8.642], [5.562, 2.706, 5.652], [7.018, 5.716, 11.543], [8.28, 10.356, 7.381], [7.367, 1.09, 11.997], [6.818, 10.139, 8.065], [4.544, 0.043, 5.262], [3.284, 1.671, 10.018], [5.255, 3.207, 14.292], [5.775, 9.366, 11.864], [9.682, 9.367, 9.718], [5.759, 1.071, 5.815], [3.595, 9.379, 7.412], [4.815, 6.855, 12.142], [6.446, 2.009, 14.168], [9.48, 6.137, 7.035], [4.812, 4.773, 10.532], [8.721, 3.647, 7.386], [3.735, 7.748, 5.403], [1.753, 9.165, 9.685], [0.486, 8.895, 5.778], [1.835, 2.486, 10.168], [10.287, 7.359, 11.412], [1.92, 6.02, 6.583], [4.563, 8.34, 8.216], [8.476, 3.298, 13.176], [1.916, 9.595, 5.334], [7.046, 3.538, 10.051], [0.292, 7.362, 5.209], [4.603, 8.311, 11.456], [7.946, 1.791, 13.366], [8.717, 0.44, 5.91], [3.476, 9.358, 5.784], [0.119, 4.393, 5.626], [10.071, 3.192, 6.621], [9.637, 4.386, 12.817], [9.642, 1.796, 5.908], [0.574, 0.648, 8.408], [3.093, 8.66, 12.026], [3.081, 0.454, 11.052], [9.098, 0.941, 14.116], [8.234, 5.179, 7.522], [8.381, 9.272, 11.869], [5.866, 0.78, 7.411], [6.514, 5.828, 20.295], [9.999, 5.509, 18.062], [4.765, 6.941, 20.004], [6.446, 6.94, 16.603], [6.513, 4.455, 21.767], [4.798, 4.265, 17.665], [1.267, 3.164, 21.395], [10.102, 8.235, 17.39], [3.016, 4.455, 21.766], [6.46, 0.313, 18.167], [8.265, 8.414, 21.391], [2.872, 1.446, 16.183], [1.268, 9.67, 19.808], [8.288, 2.838, 16.205], [8.3, 4.246, 17.702], [6.49, 3.024, 18.075], [3.014, 5.828, 20.293], [3.014, 9.705, 21.767], [10.015, 0.581, 20.291], [10.015, 4.458, 21.768], [3.015, 2.014, 21.822], [6.515, 7.264, 21.82], [1.279, 9.387, 17.688], [1.266, 4.419, 19.811], [9.781, 6.757, 15.801], [8.191, 0.293, 16.339], [6.498, 5.579, 18.17], [4.71, 5.758, 16.256], [2.952, 0.324, 18.009], [8.263, 4.419, 19.812], [8.265, 3.164, 21.395], [6.538, 8.299, 18.061], [10.015, 2.016, 21.819], [3.014, 7.264, 21.818], [4.765, 1.693, 20.005], [10.015, 7.267, 21.819], [10.116, 3.01, 17.913], [10.162, 8.204, 14.389], [9.689, 5.564, 13.94], [8.263, 9.669, 19.807], [1.036, 0.312, 16.224], [9.987, 0.252, 18.173], [3.703, 2.745, 14.396], [1.073, 2.828, 15.795], [8.264, 6.944, 20.004], [2.98, 5.514, 18.158], [8.102, 5.632, 16.211], [6.603, 1.678, 16.579], [4.81, 8.219, 16.185], [5.569, 3.451, 15.868], [9.89, 1.593, 16.497], [6.515, 0.578, 20.295], [3.106, 3.085, 17.373], [4.77, 0.667, 16.238], [10.014, 9.707, 21.761], [1.266, 8.414, 21.391], [4.765, 9.666, 19.81], [1.266, 1.696, 20.004], [8.316, 9.334, 17.688], [1.223, 4.316, 17.555], [4.766, 4.417, 19.809], [6.516, 2.014, 21.821], [6.516, 9.705, 21.766], [4.766, 8.412, 21.394], [1.267, 5.862, 16.169], [8.265, 1.695, 20.004], [3.015, 0.579, 20.295], [3.083, 6.979, 16.612], [1.265, 6.944, 20.003], [4.77, 9.581, 17.69], [10.014, 5.83, 20.295], [4.766, 3.163, 21.393], [1.104, 9.613, 14.286], [0.073, 6.894, 13.045], [8.582, 9.461, 14.514], [1.711, 2.619, 13.698], [2.006, 8.505, 15.848], [7.995, 8.116, 15.928], [2.317, 0.716, 14.109], [3.026, 8.259, 18.14]]}, "structure_after_r2SCAN": {"cell_angstrom": [10.5, 10.5, 27.0], "elements": "O O Si O O O O O O Si Si Si Si O O Si O Si O O O Si Si O O Si O O Si O O O O Si O Si Si O O Si O O O O O O O O Si O O O Si O O O O Si Si Si Si O Si Si O O O O O Si O O Hf O O Hf O Hf Hf O O O Hf Hf O O Hf O Hf O Hf O O O Hf O Hf O O O O O Hf O O O O O O O O O O O O O O O O Hf O O Hf Hf O O O Hf O O Hf Hf O O O Hf O O Hf Hf O Hf Hf Hf In Li Li In O O O O", "tags": "11001001010010001110111011101010100111100110100101100101011000010011101021212121212121112222221211111221222211121111211111121122221122221221212211111111", "positions_angstrom": [[0.255, 3.503, 12.61], [4.45, 8.354, 9.835], [0.344, 5.976, 6.105], [9.718, 9.804, 5.294], [4.732, 2.206, 10.268], [4.152, 6.838, 7.792], [7.251, 0.693, 5.178], [9.179, 4.704, 11.155], [0.529, 8.757, 7.412], [7.025, 10.026, 11.26], [0.458, 9.596, 8.785], [3.5, 6.407, 6.365], [5.368, 5.387, 11.867], [6.832, 5.11, 6.655], [0.654, 3.058, 7.837], [5.507, 4.121, 6.524], [6.901, 10.253, 9.67], [9.757, 8.769, 11.157], [7.939, 5.719, 9.009], [6.113, 8.684, 7.798], [2.993, 1.49, 8.445], [5.405, 3.546, 9.636], [7.795, 4.937, 10.415], [4.323, 5.068, 5.908], [0.539, 9.771, 11.91], [2.05, 9.631, 11.196], [5.348, 4.423, 13.182], [5.189, 3.599, 8.032], [1.434, 1.969, 8.667], [5.562, 2.706, 5.652], [6.884, 5.785, 11.455], [8.28, 10.356, 7.381], [7.287, 0.972, 11.883], [6.818, 10.139, 8.065], [4.544, 0.043, 5.262], [3.242, 1.672, 10.076], [4.858, 2.999, 13.894], [5.706, 9.277, 11.88], [9.635, 9.366, 9.652], [5.759, 1.071, 5.815], [3.595, 9.379, 7.412], [4.68, 6.815, 12.152], [6.102, 1.842, 13.912], [9.48, 6.137, 7.035], [4.704, 4.726, 10.528], [8.721, 3.647, 7.386], [3.735, 7.748, 5.403], [1.723, 9.146, 9.696], [0.486, 8.895, 5.778], [1.793, 2.492, 10.2], [10.312, 7.341, 11.309], [1.92, 6.02, 6.583], [4.563, 8.34, 8.216], [8.046, 3.265, 12.93], [1.916, 9.595, 5.334], [6.978, 3.566, 10.021], [0.292, 7.362, 5.209], [4.5, 8.262, 11.454], [7.658, 1.752, 13.256], [8.717, 0.44, 5.91], [3.476, 9.358, 5.784], [0.119, 4.393, 5.626], [10.071, 3.192, 6.621], [9.34, 4.206, 12.711], [9.642, 1.796, 5.908], [0.574, 0.648, 8.408], [3.005, 8.632, 12.017], [2.989, 0.443, 11.085], [8.88, 1.051, 14.055], [8.234, 5.179, 7.522], [8.292, 9.131, 11.795], [5.866, 0.78, 7.411], [5.879, 5.447, 20.026], [9.375, 5.186, 17.789], [4.13, 6.561, 19.734], [5.843, 6.571, 16.341], [5.878, 4.074, 21.498], [4.178, 3.89, 17.394], [0.632, 2.784, 21.126], [9.469, 7.893, 17.208], [2.381, 4.075, 21.496], [5.896, -0.065, 17.869], [7.631, 8.034, 21.121], [2.252, 1.049, 16.126], [0.633, 9.289, 19.539], [7.627, 2.495, 15.977], [7.688, 3.897, 17.439], [5.829, 2.657, 17.762], [2.379, 5.447, 20.023], [2.38, 9.324, 21.498], [9.38, 0.201, 20.022], [9.38, 4.077, 21.498], [2.381, 1.634, 21.552], [5.881, 6.884, 21.55], [0.651, 8.977, 17.464], [0.632, 4.038, 19.542], [9.205, 6.437, 15.645], [7.558, -0.07, 15.939], [5.879, 5.206, 17.897], [4.123, 5.367, 15.973], [2.32, -0.091, 17.822], [7.629, 4.039, 19.543], [7.631, 2.783, 21.125], [5.907, 7.93, 17.801], [9.38, 1.636, 21.55], [2.38, 6.883, 21.548], [4.13, 1.312, 19.735], [9.38, 6.886, 21.549], [9.506, 2.701, 17.587], [9.582, 8.008, 14.261], [9.303, 5.364, 13.835], [7.629, 9.288, 19.538], [0.422, -0.047, 16.036], [9.292, -0.069, 17.889], [3.448, 2.623, 13.256], [0.614, 2.5, 15.586], [7.63, 6.563, 19.734], [2.385, 5.151, 17.891], [7.513, 5.28, 15.947], [5.959, 1.307, 16.273], [4.204, 7.842, 15.913], [4.703, 2.938, 15.536], [9.29, 1.281, 16.149], [5.88, 0.198, 20.025], [2.505, 2.697, 17.265], [4.138, 0.257, 16.033], [9.38, 9.327, 21.491], [0.632, 8.034, 21.122], [4.13, 9.285, 19.54], [0.632, 1.315, 19.735], [7.671, 9.046, 17.399], [0.628, 3.958, 17.297], [4.131, 4.036, 19.54], [5.881, 1.634, 21.551], [5.881, 9.325, 21.496], [4.131, 8.031, 21.124], [0.682, 5.536, 15.958], [7.63, 1.314, 19.734], [2.38, 0.198, 20.026], [2.491, 6.602, 16.349], [0.63, 6.564, 19.733], [4.179, 9.163, 17.435], [9.379, 5.449, 20.026], [4.131, 2.783, 21.124], [0.62, 9.341, 14.138], [-0.614, 6.782, 12.895], [7.954, 8.959, 14.293], [1.47, 2.302, 13.464], [1.436, 8.166, 15.634], [7.382, 7.763, 15.696], [1.945, 0.433, 14.082], [2.419, 7.861, 17.896]]}, "run_times": ["melt and quench of 2 cells with the learned potential PET-MAD, 64 runs (152 atoms): 3,425 to 6,943 s each on 4 vCPUs (AMD EPYC, Intel Xeon).", "r²SCAN relaxation, 128 runs (152 atoms): 103 to 882 s each on 16 vCPUs (AMD EPYC, Intel Xeon).", "HSE06 single point, 4 runs (152 atoms): 341 to 690 s each on 16 vCPUs (AMD EPYC, Intel Xeon)."]}